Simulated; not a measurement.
{"formula": "Rb2AgRhF6", "space_group": "Fm-3m", "property": "band gap", "method": {"name": "HSE06, without phonons or spin–orbit coupling, but for the values that name the coupling", "program": "dft", "known_error": "In our tests on 13 compounds of Ru, Rh or Os without moments, to which it gave under 2.3 eV, HSE06's gap was always wider than the measured one, by 0.35 eV on average."}, "notes": ["If this gap lies between the filled and the empty d levels of Rh, excitations within that shell can absorb light far below it.", "The change that spin–orbit coupling makes to the gap is from HSE06 made self-consistent with it."], "values": {"band_gap_eV": 3.8, "gap_type": "indirect", "valence_top_at": "Γ", "conduction_bottom_at": "X", "least_direct_gap_eV": 3.85, "least_direct_gap_at": "X", "band_gap_with_spin_orbit_eV": 3.65, "least_direct_gap_with_spin_orbit_eV": 3.73}, "structure": {"cell": {"a": 8.677}, "sites": [["Rb", "8c", 0.25, 0.25, 0.25], ["Ag", "4a", 0, 0, 0], ["Rh", "4b", 0.5, 0.5, 0.5], ["F", "24e", 0.2703, 0, 0]], "relaxed_in": "r²SCAN", "starting_structure": "a calculated one from the Materials Project"}, "ground_state": {"method": "r²SCAN", "program": "dft", "energy_above_hull_meV_per_atom": 0, "band_gap_eV": 2.02, "magnetic_order": "none"}, "run_times": {"this_property": ["HSE06 single point (10 atoms, 4×4×4 k-mesh): 7 s on 16 vCPUs (AMD EPYC).", "r²SCAN+SOC single point with band energies (10 atoms, 4×4×4 k-mesh, with a search for the band edges over many further k-points): 8 s on 16 vCPUs (Intel Xeon).", "HSE06+SOC single point (10 atoms, 4×4×4 k-mesh): 53 s on 16 vCPUs (Intel Xeon).", "Together these used 18 vCPU-minutes."]}}